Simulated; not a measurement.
{"formula": "Sc2Cr4Ga3C3", "space_group": "C2/c", "property": "Bader charges", "method": {"name": "r²SCAN, with Bader's analysis of the density", "program": "our DFT code", "known_error": "In our tests on over 100 crystals, our DFT code's and VASP's mean charges of an element differed by 0.01 e in the median, and by about 0.3 e at most, in perchlorates, where our DFT code's match a calculation with all the electrons."}, "notes": ["A Bader charge is not an oxidation state: in a salt it's usually smaller, and in an alloy it also counts how the atoms share the space.", "Our own script averages the atoms' charges, and gives any maximum of the density on a bond between two like atoms of a non-metal or metalloid to those atoms.", "Electrons between the atoms, as in an electride, count as an atom's unless the density has a maximum there.", "The remaining notes are on the crystal's structure and ground state.", "r²SCAN can give a metal moments that are too large, or that the real one lacks, and can choose the wrong order."], "values": {"mean_charges_e": {"Sc": 1.62, "Cr": 0.96, "Ga": -0.68, "C": -1.67}, "mean_basin_volumes_Å3": {"Sc": 10.4, "Cr": 10.0, "Ga": 18.8, "C": 11.3}}, "structure": {"cell": {"a": 9.04, "b": 5.225, "c": 13.154, "beta": 103.39}, "sites": [["Sc", "8f", 0.0424, 0.0799, 0.8893], ["Cr", "8f", 0.1087, 0.4068, 0.0763], ["Cr", "8f", 0.2296, 0.4213, 0.4237], ["Ga", "4e", 0, 0.4448, 0.25], ["Ga", "8f", 0.2369, 0.1522, 0.2513], ["C", "4c", 0.25, 0.25, 0], ["C", "8f", 0.0867, 0.2604, 0.4999]], "relaxed_in": "r²SCAN", "starting_structure": "a calculated one from the Open Quantum Materials Database"}, "ground_state": {"method": "r²SCAN", "program": "our DFT code", "energy_above_hull_meV_per_atom": 0, "magnetic_order": "antiferromagnetic"}, "run_times": {"this_property": ["Our DFT code, r²SCAN single point with Bader charges (24 atoms, 297 k-points, spin-polarised): 3.4 min on 16 vCPUs (AMD EPYC)."]}}